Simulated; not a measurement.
{"formula": "Hf6MnGe2", "space_group": "P-62m", "property": "plasma frequency and Fermi velocity", "method": {"name": "r²SCAN", "program": "The DFT code and BoltzTraP2 26.3.1", "known_error": "In our tests on 28 metals, its plasma frequencies missed the measured ones by 13% in the median and were mostly too high, most of all in the magnets Fe and FeSn, at 1.7 and 2.6 times the measured."}, "notes": ["BoltzTraP2 interpolated the bands from 120 irreducible k-points. The sums over the Fermi surface are at 300 K, without spin–orbit coupling. The plasma frequency is Drude's, unscreened. All electrons are taken to have one mean free path λ, which isn't calculated. Correlations that make electrons heavier are left out.", "These are the figures of the magnetic order that is given, and can change much with that order.", "The remaining notes are on the crystal's structure and ground state.", "r²SCAN can give a metal moments that are too large, or that the real one lacks, and can choose the wrong order."], "values": {"plasma_frequency_eV": 2.58, "rms_fermi_velocity_1e5_m_per_s": 3.11, "resistivity_times_mean_free_path_1e-16_ohm_m2": 23.8, "lowest_plasma_frequency_eV": 1.62, "highest_plasma_frequency_eV": 3.83, "resistivity_times_mean_free_path_along_best_axis_1e-16_ohm_m2": 10.9, "resistivity_times_mean_free_path_along_worst_axis_1e-16_ohm_m2": 58.3, "spin_polarisation_of_current_percent": 27}, "structure": {"cell": {"a": 7.382, "c": 3.688}, "sites": [["Hf", "3f", 0.4056, 0, 0], ["Hf", "3g", 0.7508, 0, 0.5], ["Mn", "1a", 0, 0, 0], ["Ge", "2d", "1/3", "2/3", 0.5]], "relaxed_in": "r²SCAN", "starting_structure": "a calculated one from the Alexandria database"}, "ground_state": {"method": "r²SCAN", "program": "dft", "energy_above_hull_meV_per_atom": 63, "magnetic_order": "ferromagnetic"}, "notes_on_the_results": {"notes": ["The plasma frequency is 1.62 eV in the ab plane and 3.83 along c, with a root mean square of 2.58.", "The resistivity times λ is 58.3 × 10⁻¹⁶ Ω m² in the ab plane and 10.9 along c, with a harmonic mean of 23.8.", "The mean plasma frequency is 2.05 eV for the majority spin and 1.56 eV for the minority spin, which add in squares. In these sums the two spins have 0.34 and 0.17 states per eV and atom, with root-mean-square velocities of 3.02 and 3.30 × 10⁵ m/s. With one relaxation time, the current's spin polarisation is 27%, in favour of the majority spin."]}, "run_times": {"this_property": ["r²SCAN single point with band energies, 3 runs (9 atoms, 672 k-points, spin-polarised): from 33 s (bands at 56 k-points) to 71 s (bands at 320 k-points) on 16 vCPUs (AMD EPYC), summing to 2.5 min.", "BoltzTraP2, band interpolation and Boltzmann transport, 2 runs (9 atoms, 15 bands): 4 s (56 irreducible k-points) and 5 s (120 irreducible k-points) on 4 vCPUs (AMD EPYC).", "Together these used 40 vCPU-minutes."]}}